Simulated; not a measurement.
{"formula": "BaNiTeO6", "space_group": "P312", "property": "lattice thermal conductivity", "of": {"temperature_K": 300}, "method": {"name": "the phonons' Boltzmann equation with three-phonon, four-phonon and isotope scattering, and wave-like tunnelling between branches, on forces from r²SCAN+U", "program": "The DFT code, phono3py 4.13 and FourPhonon 1.3, with our own scripts for the force constants", "known_error": "In our test of r²SCAN near 300 K on 44 crystals that are bonded in three dimensions, it lay typically 13% above single crystals' measured values and 50% above polycrystals', and one in ten was off by a factor of 2."}, "notes": ["The crystal is taken as perfectly ordered, and any mixing of its elements on one kind of site, as in a solid solution, would usually lower the conductivity, and greatly if their masses differ widely.", "The conductivity is a mean over directions, for the perfect lattice as it is at 0 K, whether or not that survives to this temperature.", "The force constants were fitted to the forces in 158 randomly displaced supercells, with Born charges found by perturbation theory with r²SCAN+U.", "The strongest bonds set the cubic forces' share, which says little of a loosely held atom.", "The carriers' medians are weighted by the heat that each mode carries, and that of the free path needn't be the product of the other two. These medians follow whichever modes still carry the heat, so more scattering can raise them.", "The carriers' speed along a direction is only its part that way, and the figures that name no direction are of the mean.", "Branches are counted from the lowest at each wavevector.", "The phonons' mesh has 1,089 wavevectors, and a listed mode's share of the heat is that of all its equivalent wavevectors together. The modes nearest Γ also stand for the longer waves that the mesh misses, so their shares, and those of the lowest frequencies, depend on the mesh.", "Tunnelling between branches is in the conductivity, and is left out of the shares of the heat and of the medians.", "The grains' walls are taken to scatter every phonon. The values by axis within one grain include tunnelling.", "Wavevectors q are in the reciprocal axes of the conventional cell.", "The values leave out spin–orbit coupling.", "The remaining notes are on the crystal's structure and ground state.", "In a compound of low-spin Fe, Co or Ni without moments, the gap in r²SCAN+U can be too wide as well as too narrow."], "values": {"conductivity_W_per_m_K": 9.0, "conductivity_by_axis_W_per_m_K": {"a": 11, "b": 11, "c": 5.2}, "isotopically_pure_conductivity_W_per_m_K": 9.2, "conductivity_in_100_nm_grains_W_per_m_K": 6.4, "conductivity_by_axis_within_one_100_nm_grain_W_per_m_K": {"a": 7.9, "b": 7.9, "c": 3.3}, "frequency_below_which_heat_is_carried_in_100_nm_grains_cm-1": {"50%": 95, "90%": 269}, "percent_of_heat_by_the_lowest_three_branches_in_100_nm_grains": 53, "lattice_thermal_diffusivity_mm2_per_s": 4.3, "isochoric_heat_capacity_MJ_per_m3_K": 2.11, "heat_carriers": {"median_free_path_nm": 27, "median_speed_km_per_s": 2.7, "median_lifetime_ps": 12, "percent_of_heat_capacity_that_carries_half_the_heat": 3.6}, "heat_carriers_along_the_best_direction": {"median_speed_km_per_s": 2.0, "median_lifetime_ps": 11, "percent_of_heat_capacity_that_carries_half_the_heat": 2.5}, "heat_carriers_along_the_worst_direction": {"median_speed_km_per_s": 2.1, "median_lifetime_ps": 17, "percent_of_heat_capacity_that_carries_half_the_heat": 0.63}, "frequency_below_which_heat_is_carried_cm-1": {"50%": 76, "90%": 227}, "percent_of_heat_by_frequency_cm-1": {"0 to 50": 25, "50 to 100": 40, "100 to 150": 11, "150 to 200": 12, "200 to 250": 4, "250 to 300": 3, "300 to 350": 3, "over 350": 2}, "percent_of_heat_by_branch": {"1": 16, "2": 21, "3": 25, "4": 5, "5": 6, "6": 10, "7 to 27": 17}, "modes_that_carry_the_most_heat": [{"branch": 3, "at": "q = (1/11, 0, 0)", "equivalent_wavevectors": 6, "frequency_cm-1": 43, "speed_km_per_s": 5.9, "lifetime_ps": 55, "percent_of_heat": 6.9}, {"branch": 3, "at": "q = (1/11, 0, 1/9)", "equivalent_wavevectors": 12, "frequency_cm-1": 50, "speed_km_per_s": 5.4, "lifetime_ps": 18, "percent_of_heat": 3.2}, {"branch": 2, "at": "q = (1/11, 0, 1/9)", "equivalent_wavevectors": 12, "frequency_cm-1": 29, "speed_km_per_s": 3.1, "lifetime_ps": 54, "percent_of_heat": 3.1}, {"branch": 3, "at": "q = (0, 0, 1/9)", "equivalent_wavevectors": 2, "frequency_cm-1": 31, "speed_km_per_s": 4.9, "lifetime_ps": 80, "percent_of_heat": 2.2}, {"branch": 1, "at": "q = (1/11, 0, 1/9)", "equivalent_wavevectors": 12, "frequency_cm-1": 27, "speed_km_per_s": 3.3, "lifetime_ps": 30, "percent_of_heat": 2.0}, {"branch": 3, "at": "q = (1/11, 1/11, 0)", "equivalent_wavevectors": 6, "frequency_cm-1": 69, "speed_km_per_s": 4.6, "lifetime_ps": 21, "percent_of_heat": 1.2}, {"branch": 2, "at": "q = (1/11, 1/11, 0)", "equivalent_wavevectors": 6, "frequency_cm-1": 40, "speed_km_per_s": 3.1, "lifetime_ps": 40, "percent_of_heat": 1.1}, {"branch": 3, "at": "q = (1/11, 0, 2/9)", "equivalent_wavevectors": 12, "frequency_cm-1": 68, "speed_km_per_s": 4.0, "lifetime_ps": 13, "percent_of_heat": 1.0}], "heat_capacity_weighted_anharmonic_linewidth_percent_of_frequency": 0.77, "cubic_forces_at_classical_thermal_displacements_percent_of_harmonic": 13, "four_phonon_percent_of_heat_carrying_phonons_scattering": 5, "tunnelling_percent_of_conductivity": 1}, "structure": {"cell": {"a": 5.041, "c": 5.86}, "sites": [["Ba", "1a", 0, 0, 0], ["Ni", "1d", "1/3", "2/3", 0.5], ["Te", "1f", "2/3", "1/3", 0.5], ["O", "6l", 0.0077, 0.3851, 0.6831]], "relaxed_in": "r²SCAN+U (U = 2.4 eV on Ni)", "starting_structure": "a calculated one from the Alexandria database"}, "ground_state": {"method": "r²SCAN+U", "program": "dft", "energy_above_hull_meV_per_atom": 14, "magnetic_order": "none"}, "notes_on_the_results": {"notes": ["The conductivity would be 6% higher without four-phonon scattering, and 1% lower in the relaxation-time approximation.", "Our own correction for the longest sound waves, which phono3py's mesh samples poorly, gives 8% of the conductivity.", "By the fitted force constants, the lowest optical mode at Γ is 93 cm⁻¹, moving the atoms mostly perpendicular to c, with 67% of its kinetic energy on Ba, 15% on Te and 12% on O; and the lowest mode of the waves that double the cell, at L, is 56 cm⁻¹, moving the atoms mostly perpendicular to c, with 53% of its kinetic energy on Ba, 19% on Te and 19% on O. A mode can be low because its atoms are heavy, so these shares needn't show which atom is held most loosely.", "A separate calculation of its harmonic spectrum, by frozen waves, found no imaginary mode at its own wavevectors."]}, "run_times": {"this_property": ["Drawing of randomly displaced supercells: 1 s on 4 vCPUs (AMD EPYC).", "r²SCAN+U single point, 106 runs: from 6 s to 16 s (both of those: 45 atoms, 12 k-points) on 16 vCPUs (AMD EPYC), summing to 17 min.", "r²SCAN+U single point, 56 runs: from 9 s (27 atoms, 12 k-points) to 47 s (27 atoms, 24 k-points) on 4 vCPUs, summing to 19 min.", "r²SCAN+U DFPT permittivity and Born charges with their ground state (9 atoms, 150 k-points, further k-points of its own for the field's response): 23 s on 16 vCPUs (AMD EPYC).", "phono3py and FourPhonon, phonon Boltzmann transport with three-phonon scattering and randomly sampled four-phonon processes, after a fit of force constants to given forces (9 atoms, 1,089 three-phonon q-points): 6.4 min on 16 vCPUs (AMD EPYC).", "Together these used 7.7 vCPU-hours."]}}